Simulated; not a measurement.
{"formula": "Ba5BiI5", "space_group": "C2/m", "property": "orbital make-up of the electronic states", "method": {"name": "r²SCAN+rVV10, with Löwdin's projections of the states", "program": "our DFT code", "known_error": "In our tests on 61 crystals, our DFT code and VASP agreed within 0.05 eV on a centre and 1 point on a share nine times in ten, but another choice of orbitals often changes a share by 10 to 60% of itself, and typically moves a centre by 0.1 eV, or by 0.3 for an early metal's d and 0.7 for a metal's p."}, "notes": ["Our DFT code projects the states on free atoms' orbitals, made orthogonal by Löwdin's method, and our own script averages over energy, so counts and shares are approximate.", "A shell's centre is the mean energy of the middle 80% of its filled states, over all its element's atoms, and its marks are the means around their 10% and 90% points. Its count includes its share of the bonds, so a formally empty shell has one too.", "Energies are from the Fermi level, and states are counted down to −17 eV. A shell may have gaps between its marks, so its centre is a mean and needn't be a level. Weight in a distant band can pull a mark far out, and the centre too.", "Densities of states are of both spins, and are converged to about 5%, except beside narrow peaks and in dips. Those at the Fermi level are averaged over about 0.1 eV, so beside a steep edge they take in its tail.", "The rest of the states lies in shells that aren't named, such as most elements' outer s, or in no orbital, as between the atoms. Most metals' empty p shells aren't projected on, so their neighbours' counts and shares take in part of that weight.", "The empty d shell of Ba is projected on for the shares, and not for the counts.", "The d shell of Ba is wide enough to take in part of the neighbours' states, so its weight at the Fermi level can be too high.", "These states are calculated without spin–orbit coupling, which would split Ba 5p, Bi 6p and I 5p."], "structure": {"cell": {"a": 15.438, "b": 6.971, "c": 9.905, "beta": 108.68}, "sites": [["Ba", "2a", 0, 0, 0], ["Ba", "4i", 0.3342, 0, 0.1591], ["Ba", "4i", 0.3399, 0, 0.6752], ["Bi", "2b", 0, 0.5, 0], ["I", "2d", 0, 0.5, 0.5], ["I", "4i", 0.1611, 0, 0.8177], ["I", "4i", 0.1651, 0, 0.3417]], "relaxed_in": "r²SCAN+rVV10", "starting_structure": "a calculated one from the Alexandria database"}, "values": {"filled_shells": {"Ba 5p": {"electrons_per_atom": 6.0, "centre_eV": -15.23, "lower_mark_eV": -15.9, "upper_mark_eV": -14.6}, "Bi 6s": {"electrons_per_atom": 1.8, "centre_eV": -10.67, "lower_mark_eV": -11.6, "upper_mark_eV": -10.6}, "Bi 6p": {"electrons_per_atom": 5.0, "centre_eV": -2.2, "lower_mark_eV": -2.9, "upper_mark_eV": -1.9}, "I 5p": {"electrons_per_atom": 5.7, "centre_eV": -5.29, "lower_mark_eV": -5.8, "upper_mark_eV": -4.7}}, "states_at_the_fermi_level_per_eV_per_atom": 0.43, "mean_states_per_eV_per_atom_in_ranges_from_the_fermi_level": {"−1.5 to 0 eV": 0.12, "−0.3 to 0 eV": 0.36, "0 to 0.3 eV": 0.5, "0 to 1.5 eV": 0.79}, "shares_at_the_fermi_level_percent": {"Ba 5d": 89, "I 5p": 3, "Bi 6p": 2, "the rest": 6}, "states_at_the_fermi_level_per_eV_per_atom_of_its_element": {"Ba 5d": 0.83, "Bi 6s": 0.002, "Bi 6p": 0.072, "I 5p": 0.032}}, "ground_state": {"method": "r²SCAN+rVV10", "program": "our DFT code", "energy_above_hull_meV_per_atom": 26, "magnetic_order": "none"}, "notes_on_the_results": {"notes": ["Within 1.5 eV of the Fermi level the density of states, per eV and atom and averaged over about 0.1 eV, is highest (1.16) at the upper end of that range. Unaveraged, it is under 0.002, as in a gap or a very light band, from about −1.64 to −0.74 eV."]}, "run_times": {"this_property": ["Our DFT code, r²SCAN+rVV10 single point with density of states, 2 runs (11 atoms, 144 k-points, 847-point k-mesh for the density of states): 63 s to 2.2 min each on 16 vCPUs.", "Of these, the runs added for the analysis of the shells (methods run: r²SCAN+rVV10) used 35 vCPU-minutes.", "Of these, the runs added for the analysis of the Fermi level (methods run: r²SCAN+rVV10) used 17 vCPU-minutes.", "A calculation may also rest on runs that weren't added for it."]}}